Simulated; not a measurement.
{"material": "amorphous Hf₀.₈Y₀.₂O₁.₉ on GaN", "family": "amorphous insulators on GaN and silicon carbide", "design": {"channel": "GaN", "host": "Hf", "guest": "Y", "share": 0.2, "nitrogen": 0}, "what": "one periodic stack of amorphous Hf₀.₈Y₀.₂O₁.₉ and GaN(0001), with two interfaces", "formula": "Ga120Hf32Y8H18N120O85", "method": "Quenched from the melt with the learned potential PET-MAD, and partly relaxed in r²SCAN with the channel's inner planes held. The barriers use this stack's line-up, HSE06 edges for the channel, and dielectric-dependent PBE0 edges for the vibrating glass. The channel is two mirrored halves, whose backs are capped with hydrogen and face each other across a gap.", "check_against_measurements": {"summary": "Barriers for holes were compared with 18 photoemission values from three groups, mostly of simple oxides on GaN. A change of insulator within one group's values was 0.63 eV off, against 1.03 eV for predicting no change, but among the metal oxides alone it was hardly better than predicting no change. Barriers for electrons failed the same check (1.6 eV off, no better than no change), and oxynitrides, the interface's own dipole and the other properties are unchecked.", "properties": {"barrier for holes": {"bar": "missed, with an error in a change of 0.63 eV, where 0.5 was allowed and predicting no change gives 1.03", "least_change_taken_as_resolved": "0.65 eV"}}, "failed": {"barrier for electrons": "an error in a change of 1.63 eV, against a bar of 0.50 and 1.60 for predicting no change"}}, "known_limit": "Against 12 measured cases on GaN and SiC, ten of this method's conduction edges were within about 0.8 eV, as often high as low. MgO's was about 3 eV too low, and that of an oxide of Al and Ti 1.5 eV too high. So a change in the barrier for electrons between insulators was no better than predicting none.", "caveats": ["By our own rule, a cell is partly crystallised if its cations' strongest Bragg peak is over half a perfect crystal's. Glassy ones have 0.15 to 0.4 of it, and some lie between.", "The hybrid's gaps of these glasses can miss those of real films by about 2 eV either way. Silica's is 9.9 eV against a measured 8.9 (Afanas'ev and Stesmans, 2000), and MgO's barriers on GaN are 2.3 eV for holes and 0.1 for electrons, against a measured 1.2 and 2.8 (Supardan and colleagues, 2019)."], "against_photoemission": "This very pair wasn't compared. In the check's HfO₂ on GaN, the barrier for holes is 0.31 eV above the median of 2 series of measurements (whose values span 1.3 eV). This design may miss by another amount.", "quench_ps": 13.8, "partly_crystallised": false, "strongest_bragg_peak_of_the_cations": 0.239, "barriers_ev": {"electrons": 2.574, "holes": 0.542}, "r2scan_gap_at_one_k_point_ev": 1.911, "largest_force_left_ev_angstrom": 0.095, "structure_from_learned_potential": {"lattice_angstrom": [[9.567, 5.524, 0.0], [-9.567, 5.524, 0.0], [0.0, 0.0, 47.306]], "sites_fractional": [["Ga", 0.9916, 0.495, 0.5929], ["Ga", 0.1619, 0.8315, 0.5858], ["Ga", 0.9949, 0.9988, 0.5941], ["Ga", 0.1629, 0.3321, 0.5922], ["Ga", 0.3265, 0.6621, 0.5918], ["Ga", 0.3328, 0.1675, 0.5933], ["Ga", 0.4992, 0.5012, 0.591], ["Ga", 0.6632, 0.8307, 0.5923], ["Ga", 0.4961, 0.9929, 0.5933], ["Ga", 0.6579, 0.3261, 0.5929], ["Ga", 0.8275, 0.6615, 0.5949], ["Ga", 0.8292, 0.1635, 0.5943], ["N", 0.1586, 0.6625, 0.579], ["N", 0.3309, 0.9993, 0.5797], ["N", 0.1642, 0.1641, 0.5804], ["N", 0.3279, 0.4977, 0.5786], ["N", 0.4939, 0.8279, 0.5792], ["N", 0.4967, 0.3309, 0.5787], ["N", 0.6664, 0.6665, 0.5787], ["N", 0.8303, 0.9994, 0.5795], ["N", 0.6617, 0.1601, 0.5798], ["N", 0.826, 0.4947, 0.58], ["N", 0.9954, 0.8327, 0.5798], ["N", 0.9959, 0.3307, 0.5795], ["Ga", 0.1656, 0.6644, 0.5372], ["Ga", 0.3351, 0.0019, 0.5375], ["Ga", 0.1664, 0.1662, 0.5386], ["Ga", 0.3326, 0.4994, 0.5377], ["Ga", 0.4998, 0.8329, 0.538], ["Ga", 0.5001, 0.3332, 0.5378], ["Ga", 0.667, 0.6669, 0.538], ["Ga", 0.833, 0.0005, 0.5384], ["Ga", 0.6668, 0.166, 0.5385], ["Ga", 0.8321, 0.4995, 0.5386], ["Ga", 0.9971, 0.8333, 0.5378], ["Ga", 0.9991, 0.3325, 0.5383], ["N", 0.0, 0.5, 0.5247], ["N", 0.1667, 0.8333, 0.5247], ["N", 0.0, 0.0, 0.5247], ["N", 0.1667, 0.3333, 0.5247], ["N", 0.3333, 0.6667, 0.5247], ["N", 0.3333, 0.1667, 0.5247], ["N", 0.5, 0.5, 0.5247], ["N", 0.6667, 0.8333, 0.5247], ["N", 0.5, 0.0, 0.5247], ["N", 0.6667, 0.3333, 0.5247], ["N", 0.8333, 0.6667, 0.5247], ["N", 0.8333, 0.1667, 0.5247], ["Ga", 0.0, 0.5, 0.4833], ["Ga", 0.1667, 0.8333, 0.4833], ["Ga", 0.0, 0.0, 0.4833], ["Ga", 0.1667, 0.3333, 0.4833], ["Ga", 0.3333, 0.6667, 0.4833], ["Ga", 0.3333, 0.1667, 0.4833], ["Ga", 0.5, 0.5, 0.4833], ["Ga", 0.6667, 0.8333, 0.4833], ["Ga", 0.5, 0.0, 0.4833], ["Ga", 0.6667, 0.3333, 0.4833], ["Ga", 0.8333, 0.6667, 0.4833], ["Ga", 0.8333, 0.1667, 0.4833], ["N", 0.1667, 0.6667, 0.4698], ["N", 0.3333, 1.0, 0.4698], ["N", 0.1667, 0.1667, 0.4698], ["N", 0.3333, 0.5, 0.4698], ["N", 0.5, 0.8333, 0.4698], ["N", 0.5, 0.3333, 0.4698], ["N", 0.6667, 0.6667, 0.4698], ["N", 0.8333, 1.0, 0.4698], ["N", 0.6667, 0.1667, 0.4698], ["N", 0.8333, 0.5, 0.4698], ["N", 0.0, 0.8333, 0.4698], ["N", 1.0, 0.3333, 0.4698], ["Ga", 0.1667, 0.6667, 0.4284], ["Ga", 0.3333, 1.0, 0.4284], ["Ga", 0.1667, 0.1667, 0.4284], ["Ga", 0.3333, 0.5, 0.4284], ["Ga", 0.5, 0.8333, 0.4284], ["Ga", 0.5, 0.3333, 0.4284], ["Ga", 0.6667, 0.6667, 0.4284], ["Ga", 0.8333, 1.0, 0.4284], ["Ga", 0.6667, 0.1667, 0.4284], ["Ga", 0.8333, 0.5, 0.4284], ["Ga", 0.0, 0.8333, 0.4284], ["Ga", 1.0, 0.3333, 0.4284], ["N", 0.0, 0.5, 0.4149], ["N", 0.1667, 0.8333, 0.4149], ["N", 0.0, 0.0, 0.4149], ["N", 0.1667, 0.3333, 0.4149], ["N", 0.3333, 0.6667, 0.4149], ["N", 0.3333, 0.1667, 0.4149], ["N", 0.5, 0.5, 0.4149], ["N", 0.6667, 0.8333, 0.4149], ["N", 0.5, 0.0, 0.4149], ["N", 0.6667, 0.3333, 0.4149], ["N", 0.8333, 0.6667, 0.4149], ["N", 0.8333, 0.1667, 0.4149], ["Ga", 0.0, 0.5, 0.3735], ["Ga", 0.1667, 0.8333, 0.3735], ["Ga", 0.0, 0.0, 0.3735], ["Ga", 0.1667, 0.3333, 0.3735], ["Ga", 0.3333, 0.6667, 0.3735], ["Ga", 0.3333, 0.1667, 0.3735], ["Ga", 0.5, 0.5, 0.3735], ["Ga", 0.6667, 0.8333, 0.3735], ["Ga", 0.5, 0.0, 0.3735], ["Ga", 0.6667, 0.3333, 0.3735], ["Ga", 0.8333, 0.6667, 0.3735], ["Ga", 0.8333, 0.1667, 0.3735], ["N", 0.1667, 0.6667, 0.36], ["N", 0.3333, 1.0, 0.36], ["N", 0.1667, 0.1667, 0.36], ["N", 0.3333, 0.5, 0.36], ["N", 0.5, 0.8333, 0.36], ["N", 0.5, 0.3333, 0.36], ["N", 0.6667, 0.6667, 0.36], ["N", 0.8333, 1.0, 0.36], ["N", 0.6667, 0.1667, 0.36], ["N", 0.8333, 0.5, 0.36], ["N", 0.0, 0.8333, 0.36], ["N", 1.0, 0.3333, 0.36], ["H", 0.3333, 1.0, 0.3384], ["H", 0.1667, 0.1667, 0.3384], ["H", 0.3333, 0.5, 0.3384], ["H", 0.5, 0.8333, 0.3384], ["H", 0.6667, 0.6667, 0.3384], ["H", 0.6667, 0.1667, 0.3384], ["H", 0.8333, 0.5, 0.3384], ["H", 0.0, 0.8333, 0.3384], ["H", 1.0, 0.3333, 0.3384], ["Ga", 0.009, 0.5067, 0.0017], ["Ga", 0.1683, 0.8397, 0.0013], ["Ga", 0.0027, 0.0026, 0.0014], ["Ga", 0.171, 0.3403, 0.9985], ["Ga", 0.3358, 0.6736, 0.9978], ["Ga", 0.3363, 0.1737, 0.0], ["Ga", 0.5051, 0.5115, 0.9985], ["Ga", 0.6711, 0.8412, 0.9989], ["Ga", 0.4988, 0.0047, 0.0006], ["Ga", 0.6709, 0.3404, 0.0039], ["Ga", 0.8365, 0.671, 0.9964], ["Ga", 0.8334, 0.1702, 0.0051], ["N", 0.173, 0.6745, 0.0136], ["N", 0.3338, 0.0072, 0.0143], ["N", 0.1694, 0.1729, 0.0129], ["N", 0.337, 0.5081, 0.0126], ["N", 0.5022, 0.8385, 0.0125], ["N", 0.5028, 0.3432, 0.0134], ["N", 0.6726, 0.6738, 0.0121], ["N", 0.8356, 0.0022, 0.0146], ["N", 0.6631, 0.1691, 0.0155], ["N", 0.8406, 0.5086, 0.0133], ["N", 0.9989, 0.8336, 0.0137], ["N", 0.006, 0.3381, 0.0146], ["Ga", 0.1686, 0.668, 0.0549], ["Ga", 0.3335, 0.0012, 0.0552], ["Ga", 0.1672, 0.1679, 0.0546], ["Ga", 0.3341, 0.5014, 0.0541], ["Ga", 0.5002, 0.8335, 0.0543], ["Ga", 0.4996, 0.3349, 0.0549], ["Ga", 0.668, 0.6675, 0.0539], ["Ga", 0.8332, 0.9988, 0.0555], ["Ga", 0.6652, 0.1662, 0.0561], ["Ga", 0.8352, 0.5027, 0.0549], ["Ga", 0.9991, 0.8323, 0.0548], ["Ga", 0.0022, 0.3345, 0.0555], ["N", 0.0, 0.5, 0.0684], ["N", 0.1667, 0.8333, 0.0684], ["N", 0.0, 0.0, 0.0684], ["N", 0.1667, 0.3333, 0.0684], ["N", 0.3333, 0.6667, 0.0684], ["N", 0.3333, 0.1667, 0.0684], ["N", 0.5, 0.5, 0.0684], ["N", 0.6667, 0.8333, 0.0684], ["N", 0.5, 0.0, 0.0684], ["N", 0.6667, 0.3333, 0.0684], ["N", 0.8333, 0.6667, 0.0684], ["N", 0.8333, 0.1667, 0.0684], ["Ga", 0.0, 0.5, 0.1098], ["Ga", 0.1667, 0.8333, 0.1098], ["Ga", 0.0, 0.0, 0.1098], ["Ga", 0.1667, 0.3333, 0.1098], ["Ga", 0.3333, 0.6667, 0.1098], ["Ga", 0.3333, 0.1667, 0.1098], ["Ga", 0.5, 0.5, 0.1098], ["Ga", 0.6667, 0.8333, 0.1098], ["Ga", 0.5, 0.0, 0.1098], ["Ga", 0.6667, 0.3333, 0.1098], ["Ga", 0.8333, 0.6667, 0.1098], ["Ga", 0.8333, 0.1667, 0.1098], ["N", 0.1667, 0.6667, 0.1233], ["N", 0.3333, 1.0, 0.1233], ["N", 0.1667, 0.1667, 0.1233], ["N", 0.3333, 0.5, 0.1233], ["N", 0.5, 0.8333, 0.1233], ["N", 0.5, 0.3333, 0.1233], ["N", 0.6667, 0.6667, 0.1233], ["N", 0.8333, 1.0, 0.1233], ["N", 0.6667, 0.1667, 0.1233], ["N", 0.8333, 0.5, 0.1233], ["N", 0.0, 0.8333, 0.1233], ["N", 1.0, 0.3333, 0.1233], ["Ga", 0.1667, 0.6667, 0.1647], ["Ga", 0.3333, 1.0, 0.1647], ["Ga", 0.1667, 0.1667, 0.1647], ["Ga", 0.3333, 0.5, 0.1647], ["Ga", 0.5, 0.8333, 0.1647], ["Ga", 0.5, 0.3333, 0.1647], ["Ga", 0.6667, 0.6667, 0.1647], ["Ga", 0.8333, 1.0, 0.1647], ["Ga", 0.6667, 0.1667, 0.1647], ["Ga", 0.8333, 0.5, 0.1647], ["Ga", 0.0, 0.8333, 0.1647], ["Ga", 1.0, 0.3333, 0.1647], ["N", 0.0, 0.5, 0.1782], ["N", 0.1667, 0.8333, 0.1782], ["N", 0.0, 0.0, 0.1782], ["N", 0.1667, 0.3333, 0.1782], ["N", 0.3333, 0.6667, 0.1782], ["N", 0.3333, 0.1667, 0.1782], ["N", 0.5, 0.5, 0.1782], ["N", 0.6667, 0.8333, 0.1782], ["N", 0.5, 0.0, 0.1782], ["N", 0.6667, 0.3333, 0.1782], ["N", 0.8333, 0.6667, 0.1782], ["N", 0.8333, 0.1667, 0.1782], ["Ga", 0.0, 0.5, 0.2196], ["Ga", 0.1667, 0.8333, 0.2196], ["Ga", 0.0, 0.0, 0.2196], ["Ga", 0.1667, 0.3333, 0.2196], ["Ga", 0.3333, 0.6667, 0.2196], ["Ga", 0.3333, 0.1667, 0.2196], ["Ga", 0.5, 0.5, 0.2196], ["Ga", 0.6667, 0.8333, 0.2196], ["Ga", 0.5, 0.0, 0.2196], ["Ga", 0.6667, 0.3333, 0.2196], ["Ga", 0.8333, 0.6667, 0.2196], ["Ga", 0.8333, 0.1667, 0.2196], ["N", 0.1667, 0.6667, 0.2331], ["N", 0.3333, 1.0, 0.2331], ["N", 0.1667, 0.1667, 0.2331], ["N", 0.3333, 0.5, 0.2331], ["N", 0.5, 0.8333, 0.2331], ["N", 0.5, 0.3333, 0.2331], ["N", 0.6667, 0.6667, 0.2331], ["N", 0.8333, 1.0, 0.2331], ["N", 0.6667, 0.1667, 0.2331], ["N", 0.8333, 0.5, 0.2331], ["N", 0.0, 0.8333, 0.2331], ["N", 1.0, 0.3333, 0.2331], ["H", 0.3333, 1.0, 0.2547], ["H", 0.1667, 0.1667, 0.2547], ["H", 0.3333, 0.5, 0.2547], ["H", 0.5, 0.8333, 0.2547], ["H", 0.6667, 0.6667, 0.2547], ["H", 0.6667, 0.1667, 0.2547], ["H", 0.8333, 0.5, 0.2547], ["H", 0.0, 0.8333, 0.2547], ["H", 1.0, 0.3333, 0.2547], ["Hf", 0.8091, 0.3349, 0.6557], ["O", 0.2068, 0.0699, 0.8443], ["Hf", 0.5231, 0.7085, 0.9338], ["O", 0.4353, 0.0594, 0.9067], ["Hf", 0.1563, 0.5044, 0.6566], ["O", 0.3235, 0.372, 0.7323], ["O", 0.979, 0.325, 0.6779], ["Hf", 0.3051, 0.4915, 0.7637], ["O", 0.3646, 0.2067, 0.961], ["O", 0.181, 0.7776, 0.8568], ["O", 0.6107, 0.711, 0.6832], ["O", 0.8008, 0.2584, 0.7319], ["Y", 0.8644, 0.0493, 0.9379], ["Hf", 0.3151, 0.8668, 0.9328], ["Y", 0.7051, 0.037, 0.7132], ["Hf", 0.6877, 0.0311, 0.8254], ["Hf", 0.0371, 0.6353, 0.8821], ["O", 0.7193, 0.1841, 0.8589], ["Hf", 0.0794, 0.4642, 0.8226], ["O", 0.352, 0.5266, 0.9161], ["O", 0.9837, 0.4791, 0.6322], ["O", 0.4792, 0.215, 0.8568], ["O", 0.6885, 0.3434, 0.9644], ["O", 0.6553, 0.8331, 0.6308], ["O", 0.6712, 0.8536, 0.9596], ["O", 0.3542, 0.1802, 0.6329], ["O", 0.2155, 0.8279, 0.7427], ["O", 0.3091, 0.9481, 0.8075], ["O", 0.9534, 0.5777, 0.7392], ["O", 0.313, 0.0387, 0.6865], ["O", 0.2634, 0.2327, 0.902], ["O", 0.9201, 0.4672, 0.8512], ["Hf", 0.2699, 0.1818, 0.714], ["O", 0.4947, 0.9321, 0.8522], ["Hf", 0.7745, 0.266, 0.7762], ["O", 0.4826, 0.4937, 0.6288], ["O", 0.848, 0.7067, 0.7782], ["O", 0.5391, 0.864, 0.8041], ["Hf", 0.4884, 0.5479, 0.7073], ["O", 0.8476, 0.6759, 0.9565], ["Hf", 0.3503, 0.3482, 0.6532], ["O", 0.1628, 0.3311, 0.6324], ["O", 0.9236, 0.7145, 0.9036], ["Hf", 0.8217, 0.8511, 0.878], ["O", 0.5306, 0.9648, 0.7453], ["O", 0.6696, 0.3638, 0.7601], ["O", 0.1045, 0.4922, 0.888], ["O", 0.2697, 0.5946, 0.8351], ["O", 0.8049, 0.1137, 0.7908], ["O", 0.4831, 0.923, 0.6897], ["Y", 0.9282, 0.2837, 0.8791], ["Hf", 0.6394, 0.3456, 0.7178], ["O", 0.5102, 0.5391, 0.959], ["Hf", 0.989, 0.1533, 0.6589], ["O", 0.1684, 0.852, 0.9625], ["O", 0.4713, 0.3509, 0.6865], ["O", 0.4666, 0.9681, 0.632], ["Hf", 0.335, 0.7887, 0.825], ["Hf", 0.5298, 0.1981, 0.9402], ["O", 0.6685, 0.7042, 0.9067], ["O", 0.5206, 0.5957, 0.7771], ["O", 0.1896, 0.9322, 0.9105], ["O", 0.6177, 0.1841, 0.8073], ["Hf", 0.1222, 0.6508, 0.7641], ["Hf", 0.4177, 0.1486, 0.816], ["O", 0.6977, 0.5018, 0.8758], ["O", 0.8469, 0.0111, 0.6837], ["O", 0.662, 0.4508, 0.8146], ["Hf", 0.1678, 0.5064, 0.9294], ["O", 0.9767, 0.0027, 0.6329], ["Hf", 0.354, 0.3587, 0.9352], ["O", 0.171, 0.386, 0.7937], ["Hf", 0.4662, 0.1078, 0.6578], ["Hf", 0.5394, 0.8007, 0.7643], ["O", 0.1138, 0.6783, 0.8058], ["Hf", 0.3766, 0.9607, 0.7214], ["Y", 0.1385, 0.192, 0.815], ["O", 0.4458, 0.169, 0.7299], ["O", 0.0315, 0.2814, 0.8415], ["Y", 0.4786, 0.775, 0.6583], ["O", 0.3214, 0.6825, 0.7776], ["O", 0.175, 0.2066, 0.6789], ["O", 0.0287, 0.4922, 0.9628], ["O", 0.8609, 0.4646, 0.9124], ["O", 0.6381, 0.1937, 0.6831], ["O", 0.029, 0.9937, 0.7957], ["O", 0.9958, 0.9896, 0.9625], ["Hf", 0.8532, 0.3403, 0.9443], ["O", 0.8144, 0.4476, 0.6902], ["O", 0.4349, 0.658, 0.7315], ["Y", 0.9279, 0.908, 0.7575], ["O", 0.1304, 0.5993, 0.6877], ["O", 0.6421, 0.2883, 0.6317], ["O", 0.8371, 0.6733, 0.6324], ["O", 0.6342, 0.5228, 0.7282], ["O", 0.1057, 0.0417, 0.7314], ["O", 0.3438, 0.2505, 0.797], ["Y", 0.8001, 0.8066, 0.6574], ["Hf", 0.7324, 0.5519, 0.9164], ["O", 0.1602, 0.6846, 0.9187], ["O", 0.9438, 0.4258, 0.7891], ["O", 0.729, 0.8945, 0.7444], ["O", 0.4668, 0.0125, 0.9618], ["O", 0.7549, 0.0032, 0.8976], ["O", 0.3377, 0.6894, 0.9578], ["O", 0.9638, 0.9668, 0.9073], ["O", 0.2943, 0.6547, 0.6304], ["O", 0.8154, 0.1691, 0.9672], ["O", 0.2028, 0.3628, 0.9596], ["Hf", 0.2921, 0.0976, 0.8824], ["O", 0.6909, 0.1909, 0.9188], ["Hf", 0.6949, 0.3727, 0.8487], ["Hf", 0.9847, 0.4587, 0.7144], ["Hf", 0.5907, 0.0238, 0.889], ["O", 0.539, 0.367, 0.9208], ["O", 0.3348, 0.5109, 0.6747], ["O", 0.9118, 0.783, 0.8525], ["Y", 0.0665, 0.8465, 0.8217], ["Hf", 0.0162, 0.8543, 0.936], ["O", 0.7828, 0.9484, 0.8458], ["Hf", 0.6692, 0.5371, 0.7772], ["O", 0.1383, 0.4922, 0.7426], ["O", 0.4728, 0.8418, 0.913], ["O", 0.9887, 0.2903, 0.9237], ["O", 0.8437, 0.1835, 0.6336]]}, "structure_after_r2scan": {"lattice_angstrom": [[9.567, 5.524, 0.0], [-9.567, 5.524, 0.0], [0.0, 0.0, 47.306]], "sites_fractional": [["Ga", 0.9919, 0.4942, 0.5934], ["Ga", 0.1626, 0.8311, 0.5864], ["Ga", 0.9955, 0.9978, 0.594], ["Ga", 0.1637, 0.3316, 0.5925], ["Ga", 0.3271, 0.6618, 0.5922], ["Ga", 0.3333, 0.167, 0.5931], ["Ga", 0.4999, 0.5007, 0.5915], ["Ga", 0.6646, 0.8303, 0.5926], ["Ga", 0.4971, 0.9927, 0.5936], ["Ga", 0.659, 0.3261, 0.593], ["Ga", 0.8287, 0.6611, 0.5948], ["Ga", 0.83, 0.1627, 0.5944], ["N", 0.1591, 0.662, 0.5792], ["N", 0.3318, 0.9986, 0.5797], ["N", 0.1648, 0.1638, 0.5802], ["N", 0.3287, 0.4975, 0.5787], ["N", 0.4947, 0.8276, 0.5793], ["N", 0.4977, 0.3307, 0.5787], ["N", 0.6669, 0.6659, 0.5788], ["N", 0.8311, 0.9989, 0.5795], ["N", 0.6626, 0.1599, 0.5798], ["N", 0.827, 0.494, 0.5799], ["N", 0.9965, 0.8323, 0.5796], ["N", 0.9967, 0.3303, 0.5796], ["Ga", 0.1656, 0.6643, 0.5375], ["Ga", 0.3351, 0.0017, 0.5377], ["Ga", 0.1663, 0.1663, 0.5387], ["Ga", 0.3328, 0.4994, 0.538], ["Ga", 0.4999, 0.8328, 0.5383], ["Ga", 0.5004, 0.3334, 0.538], ["Ga", 0.667, 0.6668, 0.5382], ["Ga", 0.8329, 0.0004, 0.5385], ["Ga", 0.6669, 0.166, 0.5387], ["Ga", 0.8322, 0.4993, 0.5387], ["Ga", 0.9974, 0.8333, 0.5379], ["Ga", 0.9993, 0.3325, 0.5385], ["N", 0.0, 0.5, 0.5247], ["N", 0.1667, 0.8333, 0.5247], ["N", 0.0, 0.0, 0.5247], ["N", 0.1667, 0.3333, 0.5247], ["N", 0.3333, 0.6667, 0.5247], ["N", 0.3333, 0.1667, 0.5247], ["N", 0.5, 0.5, 0.5247], ["N", 0.6667, 0.8333, 0.5247], ["N", 0.5, 0.0, 0.5247], ["N", 0.6667, 0.3333, 0.5247], ["N", 0.8333, 0.6667, 0.5247], ["N", 0.8333, 0.1667, 0.5247], ["Ga", 0.0, 0.5, 0.4833], ["Ga", 0.1667, 0.8333, 0.4833], ["Ga", 0.0, 0.0, 0.4833], ["Ga", 0.1667, 0.3333, 0.4833], ["Ga", 0.3333, 0.6667, 0.4833], ["Ga", 0.3333, 0.1667, 0.4833], ["Ga", 0.5, 0.5, 0.4833], ["Ga", 0.6667, 0.8333, 0.4833], ["Ga", 0.5, 0.0, 0.4833], ["Ga", 0.6667, 0.3333, 0.4833], ["Ga", 0.8333, 0.6667, 0.4833], ["Ga", 0.8333, 0.1667, 0.4833], ["N", 0.1667, 0.6667, 0.4698], ["N", 0.3333, 1.0, 0.4698], ["N", 0.1667, 0.1667, 0.4698], ["N", 0.3333, 0.5, 0.4698], ["N", 0.5, 0.8333, 0.4698], ["N", 0.5, 0.3333, 0.4698], ["N", 0.6667, 0.6667, 0.4698], ["N", 0.8333, 1.0, 0.4698], ["N", 0.6667, 0.1667, 0.4698], ["N", 0.8333, 0.5, 0.4698], ["N", 0.0, 0.8333, 0.4698], ["N", 1.0, 0.3333, 0.4698], ["Ga", 0.1667, 0.6667, 0.4284], ["Ga", 0.3333, 1.0, 0.4284], ["Ga", 0.1667, 0.1667, 0.4284], ["Ga", 0.3333, 0.5, 0.4284], ["Ga", 0.5, 0.8333, 0.4284], ["Ga", 0.5, 0.3333, 0.4284], ["Ga", 0.6667, 0.6667, 0.4284], ["Ga", 0.8333, 1.0, 0.4284], ["Ga", 0.6667, 0.1667, 0.4284], ["Ga", 0.8333, 0.5, 0.4284], ["Ga", 0.0, 0.8333, 0.4284], ["Ga", 1.0, 0.3333, 0.4284], ["N", 0.0, 0.5, 0.4149], ["N", 0.1667, 0.8333, 0.4149], ["N", 0.0, 0.0, 0.4149], ["N", 0.1667, 0.3333, 0.4149], ["N", 0.3333, 0.6667, 0.4149], ["N", 0.3333, 0.1667, 0.4149], ["N", 0.5, 0.5, 0.4149], ["N", 0.6667, 0.8333, 0.4149], ["N", 0.5, 0.0, 0.4149], ["N", 0.6667, 0.3333, 0.4149], ["N", 0.8333, 0.6667, 0.4149], ["N", 0.8333, 0.1667, 0.4149], ["Ga", 0.0, 0.5, 0.3735], ["Ga", 0.1667, 0.8333, 0.3735], ["Ga", 0.0, 0.0, 0.3735], ["Ga", 0.1667, 0.3333, 0.3735], ["Ga", 0.3333, 0.6667, 0.3735], ["Ga", 0.3333, 0.1667, 0.3735], ["Ga", 0.5, 0.5, 0.3735], ["Ga", 0.6667, 0.8333, 0.3735], ["Ga", 0.5, 0.0, 0.3735], ["Ga", 0.6667, 0.3333, 0.3735], ["Ga", 0.8333, 0.6667, 0.3735], ["Ga", 0.8333, 0.1667, 0.3735], ["N", 0.1667, 0.6667, 0.36], ["N", 0.3333, 1.0, 0.36], ["N", 0.1667, 0.1667, 0.36], ["N", 0.3333, 0.5, 0.36], ["N", 0.5, 0.8333, 0.36], ["N", 0.5, 0.3333, 0.36], ["N", 0.6667, 0.6667, 0.36], ["N", 0.8333, 1.0, 0.36], ["N", 0.6667, 0.1667, 0.36], ["N", 0.8333, 0.5, 0.36], ["N", 0.0, 0.8333, 0.36], ["N", 1.0, 0.3333, 0.36], ["H", 0.3333, 1.0, 0.3384], ["H", 0.1667, 0.1667, 0.3384], ["H", 0.3333, 0.5, 0.3384], ["H", 0.5, 0.8333, 0.3384], ["H", 0.6667, 0.6667, 0.3384], ["H", 0.6667, 0.1667, 0.3384], ["H", 0.8333, 0.5, 0.3384], ["H", 0.0, 0.8333, 0.3384], ["H", 1.0, 0.3333, 0.3384], ["Ga", 0.0098, 0.5041, 0.0011], ["Ga", 0.1692, 0.8367, 0.0011], ["Ga", 0.0041, 0.9997, 0.0011], ["Ga", 0.172, 0.3376, 0.9987], ["Ga", 0.3372, 0.671, 0.9979], ["Ga", 0.3374, 0.1712, 0.0003], ["Ga", 0.5056, 0.5087, 0.9989], ["Ga", 0.6718, 0.8383, 0.999], ["Ga", 0.4998, 0.0022, 0.0006], ["Ga", 0.6717, 0.3375, 0.0038], ["Ga", 0.8373, 0.6686, 0.9962], ["Ga", 0.8342, 0.1675, 0.0051], ["N", 0.1738, 0.6716, 0.0135], ["N", 0.3345, 0.0045, 0.0143], ["N", 0.1703, 0.1704, 0.0131], ["N", 0.3374, 0.5057, 0.0129], ["N", 0.5034, 0.8364, 0.0127], ["N", 0.5041, 0.341, 0.0136], ["N", 0.6738, 0.6716, 0.0124], ["N", 0.837, 0.9995, 0.0146], ["N", 0.6641, 0.1666, 0.0157], ["N", 0.8417, 0.5063, 0.0132], ["N", 0.0002, 0.831, 0.0137], ["N", 0.0069, 0.336, 0.0146], ["Ga", 0.1685, 0.6676, 0.0547], ["Ga", 0.3334, 0.0008, 0.0551], ["Ga", 0.1671, 0.1676, 0.0545], ["Ga", 0.3339, 0.5011, 0.0541], ["Ga", 0.5003, 0.8333, 0.0542], ["Ga", 0.4998, 0.3348, 0.0549], ["Ga", 0.6683, 0.6673, 0.0539], ["Ga", 0.8334, 0.9984, 0.0553], ["Ga", 0.6651, 0.1659, 0.0561], ["Ga", 0.8355, 0.5027, 0.0546], ["Ga", 0.9991, 0.832, 0.0546], ["Ga", 0.0023, 0.3345, 0.0553], ["N", 0.0, 0.5, 0.0684], ["N", 0.1667, 0.8333, 0.0684], ["N", 0.0, 0.0, 0.0684], ["N", 0.1667, 0.3333, 0.0684], ["N", 0.3333, 0.6667, 0.0684], ["N", 0.3333, 0.1667, 0.0684], ["N", 0.5, 0.5, 0.0684], ["N", 0.6667, 0.8333, 0.0684], ["N", 0.5, 0.0, 0.0684], ["N", 0.6667, 0.3333, 0.0684], ["N", 0.8333, 0.6667, 0.0684], ["N", 0.8333, 0.1667, 0.0684], ["Ga", 0.0, 0.5, 0.1098], ["Ga", 0.1667, 0.8333, 0.1098], ["Ga", 0.0, 0.0, 0.1098], ["Ga", 0.1667, 0.3333, 0.1098], ["Ga", 0.3333, 0.6667, 0.1098], ["Ga", 0.3333, 0.1667, 0.1098], ["Ga", 0.5, 0.5, 0.1098], ["Ga", 0.6667, 0.8333, 0.1098], ["Ga", 0.5, 0.0, 0.1098], ["Ga", 0.6667, 0.3333, 0.1098], ["Ga", 0.8333, 0.6667, 0.1098], ["Ga", 0.8333, 0.1667, 0.1098], ["N", 0.1667, 0.6667, 0.1233], ["N", 0.3333, 1.0, 0.1233], ["N", 0.1667, 0.1667, 0.1233], ["N", 0.3333, 0.5, 0.1233], ["N", 0.5, 0.8333, 0.1233], ["N", 0.5, 0.3333, 0.1233], ["N", 0.6667, 0.6667, 0.1233], ["N", 0.8333, 1.0, 0.1233], ["N", 0.6667, 0.1667, 0.1233], ["N", 0.8333, 0.5, 0.1233], ["N", 0.0, 0.8333, 0.1233], ["N", 1.0, 0.3333, 0.1233], ["Ga", 0.1667, 0.6667, 0.1647], ["Ga", 0.3333, 1.0, 0.1647], ["Ga", 0.1667, 0.1667, 0.1647], ["Ga", 0.3333, 0.5, 0.1647], ["Ga", 0.5, 0.8333, 0.1647], ["Ga", 0.5, 0.3333, 0.1647], ["Ga", 0.6667, 0.6667, 0.1647], ["Ga", 0.8333, 1.0, 0.1647], ["Ga", 0.6667, 0.1667, 0.1647], ["Ga", 0.8333, 0.5, 0.1647], ["Ga", 0.0, 0.8333, 0.1647], ["Ga", 1.0, 0.3333, 0.1647], ["N", 0.0, 0.5, 0.1782], ["N", 0.1667, 0.8333, 0.1782], ["N", 0.0, 0.0, 0.1782], ["N", 0.1667, 0.3333, 0.1782], ["N", 0.3333, 0.6667, 0.1782], ["N", 0.3333, 0.1667, 0.1782], ["N", 0.5, 0.5, 0.1782], ["N", 0.6667, 0.8333, 0.1782], ["N", 0.5, 0.0, 0.1782], ["N", 0.6667, 0.3333, 0.1782], ["N", 0.8333, 0.6667, 0.1782], ["N", 0.8333, 0.1667, 0.1782], ["Ga", 0.0, 0.5, 0.2196], ["Ga", 0.1667, 0.8333, 0.2196], ["Ga", 0.0, 0.0, 0.2196], ["Ga", 0.1667, 0.3333, 0.2196], ["Ga", 0.3333, 0.6667, 0.2196], ["Ga", 0.3333, 0.1667, 0.2196], ["Ga", 0.5, 0.5, 0.2196], ["Ga", 0.6667, 0.8333, 0.2196], ["Ga", 0.5, 0.0, 0.2196], ["Ga", 0.6667, 0.3333, 0.2196], ["Ga", 0.8333, 0.6667, 0.2196], ["Ga", 0.8333, 0.1667, 0.2196], ["N", 0.1667, 0.6667, 0.2331], ["N", 0.3333, 1.0, 0.2331], ["N", 0.1667, 0.1667, 0.2331], ["N", 0.3333, 0.5, 0.2331], ["N", 0.5, 0.8333, 0.2331], ["N", 0.5, 0.3333, 0.2331], ["N", 0.6667, 0.6667, 0.2331], ["N", 0.8333, 1.0, 0.2331], ["N", 0.6667, 0.1667, 0.2331], ["N", 0.8333, 0.5, 0.2331], ["N", 0.0, 0.8333, 0.2331], ["N", 1.0, 0.3333, 0.2331], ["H", 0.3333, 1.0, 0.2547], ["H", 0.1667, 0.1667, 0.2547], ["H", 0.3333, 0.5, 0.2547], ["H", 0.5, 0.8333, 0.2547], ["H", 0.6667, 0.6667, 0.2547], ["H", 0.6667, 0.1667, 0.2547], ["H", 0.8333, 0.5, 0.2547], ["H", 0.0, 0.8333, 0.2547], ["H", 1.0, 0.3333, 0.2547], ["Hf", 0.8083, 0.3277, 0.656], ["O", 0.2095, 0.058, 0.8437], ["Hf", 0.525, 0.7005, 0.934], ["O", 0.4371, 0.0522, 0.9068], ["Hf", 0.1561, 0.5013, 0.6569], ["O", 0.3263, 0.3645, 0.7319], ["O", 0.9812, 0.32, 0.6776], ["Hf", 0.3042, 0.4806, 0.7637], ["O", 0.3676, 0.2016, 0.9615], ["O", 0.1735, 0.7658, 0.8563], ["O", 0.6128, 0.7077, 0.6832], ["O", 0.8023, 0.2471, 0.7314], ["Y", 0.867, 0.042, 0.9382], ["Hf", 0.3169, 0.8577, 0.9329], ["Y", 0.705, 0.024, 0.7137], ["Hf", 0.6757, 0.0207, 0.8248], ["Hf", 0.0396, 0.6192, 0.8825], ["O", 0.7162, 0.1746, 0.8586], ["Hf", 0.0734, 0.4494, 0.822], ["O", 0.3549, 0.5184, 0.9164], ["O", 0.9832, 0.4753, 0.6324], ["O", 0.4787, 0.2054, 0.8568], ["O", 0.69, 0.3306, 0.9649], ["O", 0.6586, 0.8303, 0.6309], ["O", 0.6725, 0.8463, 0.9598], ["O", 0.3529, 0.1776, 0.6323], ["O", 0.2194, 0.8213, 0.7419], ["O", 0.3003, 0.9308, 0.8062], ["O", 0.9559, 0.5698, 0.7393], ["O", 0.3154, 0.032, 0.6861], ["O", 0.2683, 0.2211, 0.9026], ["O", 0.9197, 0.4529, 0.8513], ["Hf", 0.2711, 0.1743, 0.7137], ["O", 0.4846, 0.9258, 0.8524], ["Hf", 0.7657, 0.2511, 0.7753], ["O", 0.4831, 0.4915, 0.6291], ["O", 0.8523, 0.7021, 0.7783], ["O", 0.5306, 0.8477, 0.8049], ["Hf", 0.4885, 0.5435, 0.7073], ["O", 0.8487, 0.6702, 0.9565], ["Hf", 0.3496, 0.3447, 0.6533], ["O", 0.163, 0.3274, 0.6324], ["O", 0.9302, 0.7039, 0.903], ["Hf", 0.8154, 0.8478, 0.8777], ["O", 0.5319, 0.9586, 0.7461], ["O", 0.6695, 0.3572, 0.759], ["O", 0.1052, 0.4759, 0.8883], ["O", 0.2619, 0.5823, 0.8354], ["O", 0.7899, 0.0949, 0.7897], ["O", 0.4881, 0.9131, 0.6907], ["Y", 0.9252, 0.2678, 0.8792], ["Hf", 0.6376, 0.3402, 0.7169], ["O", 0.5087, 0.5336, 0.9599], ["Hf", 0.9903, 0.1489, 0.659], ["O", 0.1682, 0.8405, 0.9623], ["O", 0.4719, 0.3421, 0.6857], ["O", 0.4681, 0.9673, 0.6322], ["Hf", 0.3278, 0.776, 0.8252], ["Hf", 0.5307, 0.1909, 0.9401], ["O", 0.6696, 0.6961, 0.9065], ["O", 0.5219, 0.5879, 0.7769], ["O", 0.1922, 0.9229, 0.9107], ["O", 0.6123, 0.1769, 0.8078], ["Hf", 0.1271, 0.6455, 0.7635], ["Hf", 0.4067, 0.1299, 0.8165], ["O", 0.6978, 0.4879, 0.8747], ["O", 0.8516, 0.0058, 0.6838], ["O", 0.6701, 0.4497, 0.8137], ["Hf", 0.169, 0.4946, 0.9293], ["O", 0.9783, 0.9996, 0.6326], ["Hf", 0.3577, 0.3517, 0.9354], ["O", 0.1705, 0.3748, 0.7936], ["Hf", 0.4663, 0.1086, 0.6572], ["Hf", 0.5384, 0.7912, 0.7648], ["O", 0.1068, 0.6613, 0.8051], ["Hf", 0.381, 0.9547, 0.7212], ["Y", 0.1389, 0.1828, 0.8156], ["O", 0.4468, 0.1621, 0.7296], ["O", 0.0294, 0.2682, 0.8415], ["Y", 0.4813, 0.7708, 0.6584], ["O", 0.3199, 0.6706, 0.7775], ["O", 0.1754, 0.2002, 0.6787], ["O", 0.0293, 0.4845, 0.9626], ["O", 0.8641, 0.4543, 0.9118], ["O", 0.6376, 0.1864, 0.6823], ["O", 0.0277, 0.9854, 0.7961], ["O", 0.9994, 0.9828, 0.9626], ["Hf", 0.854, 0.3309, 0.944], ["O", 0.8153, 0.4393, 0.6904], ["O", 0.4349, 0.6506, 0.7317], ["Y", 0.9283, 0.9033, 0.7579], ["O", 0.1302, 0.5926, 0.6883], ["O", 0.6438, 0.289, 0.6316], ["O", 0.8421, 0.673, 0.6321], ["O", 0.6351, 0.5177, 0.7273], ["O", 0.109, 0.0363, 0.7319], ["O", 0.3434, 0.2393, 0.7973], ["Y", 0.8036, 0.8029, 0.6578], ["Hf", 0.7361, 0.544, 0.9142], ["O", 0.1669, 0.6747, 0.9181], ["O", 0.9345, 0.4036, 0.7892], ["O", 0.7272, 0.8822, 0.7445], ["O", 0.4681, 0.0064, 0.962], ["O", 0.7622, 0.0062, 0.8975], ["O", 0.3417, 0.6849, 0.9581], ["O", 0.96, 0.9535, 0.9075], ["O", 0.2952, 0.6525, 0.6306], ["O", 0.8177, 0.1615, 0.9674], ["O", 0.2048, 0.3543, 0.9599], ["Hf", 0.2936, 0.0861, 0.8823], ["O", 0.6907, 0.183, 0.9189], ["Hf", 0.6937, 0.3593, 0.847], ["Hf", 0.984, 0.448, 0.7149], ["Hf", 0.5908, 0.0171, 0.8889], ["O", 0.5444, 0.3647, 0.9221], ["O", 0.3347, 0.5057, 0.6748], ["O", 0.9059, 0.7854, 0.8519], ["Y", 0.0571, 0.8302, 0.821], ["Hf", 0.0168, 0.8451, 0.9355], ["O", 0.7695, 0.9415, 0.846], ["Hf", 0.6728, 0.5318, 0.7765], ["O", 0.138, 0.4808, 0.7426], ["O", 0.4783, 0.8363, 0.9131], ["O", 0.9888, 0.2794, 0.9242], ["O", 0.8424, 0.1773, 0.6335]]}, "definitions": "The barrier for holes is the channel's valence edge less the insulator's, and that for electrons is the insulator's conduction edge less the channel's. By our own rule, the glass's valence edge passes over one filled level for every 20 anions, which in oxides usually puts it 0.2 to 0.7 eV under the highest, and with nitrogen can put it further. Its conduction edge passes over up to as many empty levels that are spread over fewer than ten atoms.", "run_times": ["r²SCAN and HSE06 on the channel's crystal (4 atoms): 11 s on 16 vCPUs (Intel Xeon).", "melt, quench and vibrations of the glass with PET-MAD, 6 runs (87 atoms): 1,227 to 1,283 s each on 4 vCPUs (AMD EPYC).", "r²SCAN relaxation of the glass in the DFT code, 6 runs (87 atoms): 89 to 566 s each on 16 vCPUs (AMD EPYC, Intel Xeon).", "levels of the glass in the DFT code, once with HSE06 and twice with dielectric-dependent PBE0, 6 runs (87 atoms): 328 to 394 s each on 16 vCPUs (AMD EPYC).", "melt and quench of the insulator on the channel with PET-MAD, 10 runs (293 atoms): 897 to 1,518 s each on 16 vCPUs (AMD EPYC, Intel Xeon).", "r²SCAN relaxation of the stack in the DFT code, 10 runs (383 atoms): 543 to 1,703 s each on 16 vCPUs (Intel Xeon)."]}